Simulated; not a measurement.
{"material": "P6/mmm SrPd₅(0001) on Fdd2 PdF₄(100)", "family": "metals on semiconductors and insulators", "design": {"substrate": "PdF4", "film": "SrPd5", "fit": 1}, "method": "One abrupt interface between two stoichiometric slabs in vacuum, at 0 K, with the film strained to the substrate. Indices are on the axes of each space group's standard setting. Each crystal was relaxed beforehand in r²SCAN+rVV10 in VASP. The learned potential PET-MAD ranked its faces and endings, and with D3 chose the arrangement, and but for magnetic metals and some other magnets set the film's thinning and inner displacements and each slab's far face, which DFT holds as they are. r²SCAN+rVV10 in our DFT code (PAW, 480 eV, dipole correction) relaxed up to 6 Å on each side of the interface, and the same atoms of each slab alone, for up to three pairs of endings. The values are those of the pair with the highest work of separation less the cost of its two cuts, which is the potential's less what the bare slabs gain in DFT. Band edges are those of the unstrained bulk crystals in HSE06, plus any spin–orbit shift from r²SCAN in VASP, lined up by the atoms' potentials in each slab's middle, and followed to the interface along any field there.", "check_against_measurements": {"summary": "The barriers were compared with published measurements on 249 pairs, whatever face was measured and with a pair's two barriers related by its measured gap, and were 0.45 eV off for electrons and 0.53 for holes (root mean square), with the largest misses on wide gaps. Their differences between two substrates under one metal beat predicting none, though for electrons only narrowly without the gaps of over 5 eV, but those between two metals on one substrate didn't: they were 0.44 eV off against 0.38, though 70% of those measured at 0.2 eV or more had the right sign. The works were compared with those of 62 pairs, mostly from liquid drops on ceramics or glass and then raised by 28% (the median by which the solid metals' calculated surface energies exceed their liquids' measured surface tensions), and were 0.76 J/m² too high on average, most of all on nitrides, SiC and diamond, and their differences were worse than predicting none (1.04 against 0.54 J/m²). The dipole is unchecked. Where two metals' barriers were calculated to differ by 0.65 eV or more, the measured difference was typically a third of that, so a ranking of metals is the calculation's, and may not hold in real contacts. The 25 electron barriers that were calculated at 0.6 eV or less, with 1.5 eV or more for holes, were 0.5 eV too low on average. About a fifth of the library was added after this comparison: most of its magnets, ordered alloys and semimetals, every crystal of over 24 atoms, and those with Pr, Nd or a noble gas. Eleven electron barriers with those metals, seven of them Cr's, were then 0.77 eV off, or 0.43 without Cr on BN, which was 2.2 eV too low. Three more were stopped unfinished.", "properties": {"electron barrier": {"bar": "missed, with an error in a change of substrate of 0.63 eV, against a bar of 0.40 and 1.31 for predicting no change", "least_change_taken_as_resolved": "0.65 eV"}, "hole barrier": {"bar": "missed, with an error in a change of substrate of 0.80 eV, against a bar of 0.40 and 1.71 for predicting no change", "least_change_taken_as_resolved": "0.8 eV"}}, "failed": {"a barrier's change between two metals on one substrate": "an error of 0.44 eV, against a bar of 0.40 and 0.38 for predicting no change", "work of separation": "an error in a change of 1.04 J/m², against a bar of 0.45 and 0.54 for predicting no change"}}, "known_limit": "Against measurements of liquid metals on crystals with a gap, this method's works of separation did worse than predicting no change. They are those of ideal, clean faces, and can be many times the measured ones, above all on diamond, SiC and nitrides.", "warnings": ["Nothing tests how far the two crystals would react in time, or whether this interface could be grown. Other faces, endings or oxygen contents can give very different values."], "caution": "Some of these results are doubtful; see the notes after them.", "substrate": {"formula": "PdF4", "space_group": "Fdd2", "lattice_lengths_A": [9.1, 9.437, 5.586], "face": "(100)", "cells_in_the_ending": 1, "outer_planes_before_relaxing": "F₂, Pd at 1.2 Å, F₄ at 2.4 Å (the cut goes through a plane of F₄, and leaves it partly filled, with F₂)", "on_the_relaxed_bare_face": "each element's outermost atom lies at a depth of 0.0 Å for F and 1.3 Å for Pd", "hse06_gap_eV": 2.96, "r2scan_rvv10_gap_without_spin_orbit_coupling_eV": 1.27, "spin_orbit_coupling_included": true, "bare_ionisation_energy_eV": 12.15, "bare_electron_affinity_eV": 9.2}, "film": {"formula": "SrPd5", "space_group": "P6/mmm", "lattice_lengths_A": [5.387, 5.387, 4.39], "face": "(0001)", "cells_in_the_ending": 1, "outer_planes_before_relaxing": "Pd₃, SrPd₂ at 2.2 Å", "on_the_relaxed_bare_face": "each element's outermost atom lies at a depth of 0.0 Å for Pd and 2.0 Å for Sr", "note": "The lattice lengths are the unstrained crystal's, and the bare levels the strained film's.", "bare_work_function_eV": 5.06}, "fit": "1 cell of SrPd₅(0001) on 1 of PdF₄(100), with [2-1-10] along [01-1], in 26.4 Å² and 68 atoms; the film is strained by +3.7% and +1.1% in the plane and −1.8% along its normal", "values": {"electron_barrier_eV": 1.26, "hole_barrier_eV": 1.7, "work_of_separation_J_per_m2": 2.42, "shortest_distance_across_A": 2.08, "interface_dipole_eV": -5.4}, "standard_errors": {}, "definitions": {"electron_barrier_eV": "The substrate's conduction edge less the Fermi level.", "hole_barrier_eV": "The Fermi level less the substrate's valence edge.", "work_of_separation_J_per_m2": "The energy to part the interface into two relaxed slabs, with the film still strained.", "shortest_distance_across_A": "The shortest distance between an atom of the substrate and one of the film.", "interface_dipole_eV": "How far joining raises the film's levels against the substrate's, from where a common vacuum level puts them."}, "search": ["the learned potential PET-MAD, with D3's dispersion, relaxed 32 placings of 2 pairs of endings, and has a work of separation of 2.51 J/m² for this one", "PdF₄ ends, before relaxing and in one cell of its face, in F₂, Pd at 1.2 Å, F₄ at 2.4 Å (the cut goes through a plane of F₄, and leaves it partly filled, with F₂)", "SrPd₅ ends, before relaxing and in one cell of its face, in Pd₃, SrPd₂ at 2.2 Å"], "other_endings": ["in the same DFT with SrPd₅ ending in SrPd₂, Pd₃ at 2.2 Å, which ranks 0.19 J/m² behind: electron barrier 0.88 eV, hole barrier 2.08 eV, dipole −6.22 eV and work of separation 2.24 J/m², with a bare work function of 3.86 eV for SrPd₅ and Pd–F nearest across (its joined cell's furthest atom, of F, moved 1.09 Å; less sure, for states deep in a bare slab's gap and a rearranged bare slab)"], "bonding": "shortest distance across 2.08 Å (Pd–F, the film's atom first); contacts within 1.17 times their covalent radii and 0.7 Å of both atoms' shortest: Pd–F 11.4 per nm² at 2.08–2.26 Å, Sr–F 3.8 per nm² at 2.72 Å", "structure": {"cell_A": [[5.483, 0.0, 0.0], [2.638, 4.807, 0.0], [0.0, 0.0, 50.4]], "symbols": "F F Pd F F F F Pd F F F F Pd F F F F Pd F F F F Pd F F F F Pd F F F F Pd F F F F Pd F F F F Pd F F F F Pd F F Sr Pd Pd Pd Pd Pd Sr Pd Pd Pd Pd Pd Sr Pd Pd Pd Pd Pd", "substrate_atoms": 50, "positions_from_the_learned_potential_A": [[3.43, 1.44, 7.51], [4.72, 3.71, 7.85], [4.27, 2.28, 8.91], [4.05, 0.61, 10.01], [2.72, 3.0, 9.59], [1.33, 0.6, 10.17], [5.39, 3.05, 10.36], [2.7, 0.01, 11.26], [6.82, 4.04, 12.37], [2.75, 1.61, 12.19], [5.5, 1.57, 12.52], [4.07, 4.04, 12.51], [5.44, 0.07, 13.59], [2.62, 3.17, 14.65], [4.08, 0.74, 14.65], [5.4, 3.14, 14.8], [1.3, 0.77, 14.8], [6.76, 2.48, 15.86], [2.76, 1.63, 16.92], [6.83, 3.99, 16.92], [4.09, 3.99, 17.07], [5.5, 1.63, 17.07], [4.02, 2.48, 18.14], [4.04, 0.77, 19.2], [2.66, 3.14, 19.2], [1.34, 0.74, 19.35], [5.36, 3.17, 19.35], [2.7, 0.07, 20.41], [6.82, 4.03, 21.47], [2.77, 1.59, 21.47], [5.51, 1.59, 21.62], [4.08, 4.03, 21.62], [5.44, 0.07, 22.69], [2.62, 3.17, 23.75], [4.08, 0.74, 23.75], [5.4, 3.14, 23.9], [1.3, 0.77, 23.9], [6.76, 2.48, 24.96], [2.77, 1.71, 26.04], [6.87, 3.99, 26.02], [4.12, 4.12, 26.74], [5.5, 1.7, 26.24], [4.02, 2.4, 27.4], [3.81, 0.48, 27.98], [2.63, 2.97, 28.73], [2.52, 0.28, 30.43], [5.3, 2.85, 28.88], [6.68, 4.13, 29.53], [5.37, 0.56, 30.27], [6.87, 3.14, 31.26], [6.84, 3.72, 42.55], [4.11, 2.11, 42.89], [1.45, 0.53, 42.89], [4.1, 3.72, 40.73], [5.52, 1.32, 40.73], [2.78, 1.32, 40.72], [6.84, 3.72, 38.5], [4.14, 2.12, 38.59], [1.42, 0.51, 38.59], [4.1, 3.72, 36.48], [5.52, 1.32, 36.44], [2.79, 1.32, 36.45], [6.84, 3.7, 33.86], [4.13, 2.19, 34.34], [1.43, 0.46, 34.36], [4.16, 3.69, 32.14], [5.49, 1.22, 32.26], [2.83, 1.31, 32.25]], "relaxed_positions_A": [[3.43, 1.44, 7.51], [4.72, 3.71, 7.85], [4.27, 2.28, 8.91], [4.05, 0.61, 10.01], [2.72, 3.0, 9.59], [1.33, 0.6, 10.17], [5.39, 3.05, 10.36], [2.7, 0.01, 11.26], [6.82, 4.04, 12.37], [2.75, 1.61, 12.19], [5.5, 1.57, 12.52], [4.07, 4.04, 12.51], [5.44, 0.07, 13.59], [2.62, 3.17, 14.65], [4.08, 0.74, 14.65], [5.4, 3.14, 14.8], [1.3, 0.77, 14.8], [6.76, 2.48, 15.86], [2.76, 1.63, 16.92], [6.83, 3.99, 16.92], [4.09, 3.99, 17.07], [5.5, 1.63, 17.07], [4.02, 2.48, 18.14], [4.04, 0.77, 19.2], [2.66, 3.14, 19.2], [1.34, 0.74, 19.35], [5.36, 3.17, 19.35], [2.7, 0.07, 20.41], [6.82, 4.03, 21.47], [2.77, 1.59, 21.47], [5.51, 1.59, 21.62], [4.08, 4.03, 21.62], [5.44, 0.07, 22.69], [2.62, 3.17, 23.75], [4.08, 0.74, 23.75], [5.4, 3.14, 23.9], [1.3, 0.77, 23.9], [6.76, 2.47, 24.95], [2.78, 1.69, 25.99], [6.88, 3.97, 26.02], [4.16, 4.08, 26.66], [5.54, 1.65, 26.21], [4.02, 2.38, 27.37], [3.72, 0.49, 27.98], [2.61, 3.01, 28.61], [2.35, 0.27, 30.58], [5.29, 2.8, 28.85], [6.61, 4.14, 29.52], [5.22, 0.64, 30.27], [6.84, 3.14, 31.23], [6.85, 3.73, 42.56], [4.12, 2.12, 42.9], [1.46, 0.54, 42.9], [4.11, 3.73, 40.74], [5.53, 1.33, 40.73], [2.79, 1.32, 40.72], [6.85, 3.73, 38.51], [4.15, 2.13, 38.6], [1.43, 0.52, 38.6], [4.1, 3.74, 36.48], [5.52, 1.33, 36.47], [2.79, 1.35, 36.45], [6.86, 3.71, 33.88], [4.18, 2.17, 34.35], [1.41, 0.49, 34.37], [4.17, 3.68, 32.17], [5.52, 1.21, 32.25], [2.85, 1.35, 32.29]], "largest_force_eV_per_A": 0.047}, "notes_on_the_results": {"warnings": ["Alone, the slab of PdF₄ has states deep in its gap, as a face that isn't fully reconstructed does. Its bare levels, the dipole and the work may therefore be far from a real surface's, and so may the line-up where the crystals hardly bond.", "The joined cell has rearranged, moving an atom of F in PdF₄ by 2.9 Å, and another search could end elsewhere.", "Alone, the slab of PdF₄ has rearranged, moving an atom of F by 2.0 Å. Its bare levels are that slab's, and the work is measured against it.", "The calculated cell of PdF₄ differs in shape from its measured one by over 5%, so the fit and the strains may not be the real crystal's."]}, "run_times": ["structure search with the learned potential PET-MAD and D3 (68 atoms): 275 s on 16 vCPUs (AMD EPYC).", "r²SCAN+rVV10 potentials and edges of a bulk crystal in our DFT code (10 atoms): 9 s on 16 vCPUs (AMD EPYC).", "HSE06 band edges of a bulk crystal in our DFT code (10 atoms): 19 s on 16 vCPUs (Intel Xeon).", "r²SCAN+rVV10 relaxation of a slab in our DFT code, 5 runs (18 to 68 atoms): 22 to 405 s each on 16 vCPUs (AMD EPYC, Intel Xeon).", "r²SCAN+rVV10 single point of a slab in our DFT code, 5 runs (18 to 68 atoms): 29 to 194 s each on 16 vCPUs (AMD EPYC, Intel Xeon)."]}